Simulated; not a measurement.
{"fragment": "SiCl3N(CH3)2", "formula": "SiC2H6NCl3", "face": "C54-TiSi₂(131)", "about": "Part of a network of reactions for the thermal atomic layer deposition of TiSi2 on itself. The slab was cut from the crystal at rev-vdW-DF2's lattice (a = 4.805, b = 8.267, c = 8.541 Å), and is 7.5 Å thick, with its lowest 50% of atoms held and Si and Ti outermost. In rev-vdW-DF2 its surface energy is 10% above that of the lowest face that was tried, (111), at chemical potentials midway between those of the film's equilibria with its two neighbouring solids. In rev-vdW-DF2's tests of this slab with Cl, CO and an adatom, a finer k-mesh than the energies' moved an energy of adsorption by up to 0.01 eV (0.8%), a wider cell (where the site was the same) by 0.008 eV (0.5%), and more held layers by 0.01 eV (0.7%), where the percentages are of those energies' mean size. By rev-vdW-DF2's static energies this ending would take up more Si even at the film's Si-poor limit, so a lone fragment here binds to a face that would probably be partly covered. The film is taken to be this form of the crystal, though it may grow in another, or be amorphous.", "method": "Plane-wave PAW DFT. rev-vdW-DF2 made the structures and vibrations, from starts that learned potentials proposed, and r²SCAN+rVV10, optB88-vdW and RPBE are single points on those structures. optB88-vdW is close kin to rev-vdW-DF2, so their agreement shows little, and RPBE has no dispersion, so it binds large fragments too weakly. A star marks what is adsorbed. Each fragment is alone in its cell on a clean face, where a film that grows is crowded and rough. Energies are electronic, with no zero-point energy unless they say so. The slab is Ti24Si48, with its lowest 36 atoms held, in a cell of 1.11 nm² by 25 Å, with a dipole correction. Its k-mesh is 2×2 shifted for structures and 3×3 shifted for energies, which are extrapolated from a Gaussian smearing of 0.2 eV. Each energy had a search for lower electronic states. rev-vdW-DF2's also tested for a magnet, and the other methods have spin only where it found one. Free molecules and solids were relaxed in rev-vdW-DF2 too, in cells and meshes of their own, and each method has one cutoff for them and the slab. Atoms count as bonded within 1.22 times the sum of their covalent radii plus 0.1 Å, and hollows of different stacking aren't told apart. Wavenumbers are with the slab held still, so by the reduced mass the stretch of a bond to one of its atoms is too low, by up to about half where that atom is much the lighter.", "search": "The learned potential PET-MAD relaxed 112 starts, which were made by bringing the free molecule down onto the face, so a form that lies behind a barrier isn't among them. It then tried 96 changes to the lowest. Another learned potential relaxed 144 more starts. DFT relaxed 5 of the proposed structures.", "known_errors": ["Against 9 binding energies of H, O and small molecules on Ru, Rh and Ir, derived from measurements, the mean absolute error was 0.33 eV (29% of the mean size) in rev-vdW-DF2, 0.49 (43%) in r²SCAN+rVV10, 0.33 (29%) in optB88-vdW and 0.29 (25%) in RPBE. In rev-vdW-DF2, all of them were too strong. RPBE's error is mostly that of NH₃ and two alkanes, which it binds too weakly or not at all. In rev-vdW-DF2, 7 differences between them of over 0.2 eV (0.61 on average) were 25% off, and 100% had the right sign. So rev-vdW-DF2 missed our pass mark (0.2 eV and 25%, with differences under 50% off and 85% right in sign). Trends between faces are barely tested. No measured case had a halogen, a precursor or a large ligand, or was on Mo or a compound.", "A random 75 early fragments were searched again, about three times as hard and from another seed. In rev-vdW-DF2 that found a state over 0.1 eV lower (3% of a mean formation energy) in 6 of them, by at most 0.8 eV. The larger ones among them had had about 50 to 65 starts on PET-MAD, where later ones have 112."], "adsorption_energy_eV": {"reaction": "SiCl3N(CH3)2(g) → SiCl3N(CH3)2*", "rev-vdW-DF2": -1.19, "r²SCAN+rVV10": -1.27, "optB88-vdW": -1.31, "RPBE": 0.19, "range": "1.50 eV, 152% of their mean size (0.12 eV without RPBE)", "signs": "differ, but only by RPBE's"}, "formation_energy_eV": {"reaction": "2 CH4(g) + NH3(g) + SiH4(g) + 3 HCl(g) → SiCl3N(CH3)2* + 6 H2(g)", "rev-vdW-DF2": -2.28, "r²SCAN+rVV10": -2.28, "optB88-vdW": -2.53, "RPBE": 0.0, "range": "2.53 eV, 143% of their mean size (0.25 eV without RPBE)", "signs": "too near zero to tell"}, "desorption": {"about": "Whole, by detailed balance with an ideal gas, assuming that every collision sticks with no barrier, on 15 sites a nm². It may react sooner. The adsorbate's atoms vibrate harmonically on a rigid slab, with imaginary modes and those under 50 cm⁻¹ raised to that, which understates the entropy of what is loosely bound.", "°C": [200, 300, 400], "rev-vdW-DF2_zero_point_change_on_adsorbing_eV": 0.03, "free_energy_of_adsorption_at_10_Pa_eV": {"rev-vdW-DF2": [0.26, 0.55, 0.84], "r²SCAN+rVV10": [0.18, 0.47, 0.76], "optB88-vdW": [0.14, 0.43, 0.72]}, "log10_rate_constant_per_s": {"rev-vdW-DF2": [6.5, 8.6, 10.0], "r²SCAN+rVV10": [5.7, 7.9, 9.4], "optB88-vdW": [5.3, 7.5, 9.1], "range": [1.2, 1.1, 0.9]}, "unbound_at_this_structure_or_too_weakly_bound_for_a_rate_in": ["RPBE"]}, "in_rev-vdW-DF2": {"bonded": "N to 1 Ti", "bonds_to_the_slab_Å": {"N5–Ti(s)": [2.42]}, "own_bonds_Å": {"C1–N5": 1.5, "N5–C6": 1.5, "N5–Si10": 1.78, "Si10–Cl11": 2.06, "Si10–Cl12": 2.03, "Si10–Cl13": 2.06}, "bader_charge_e": -0.1, "bader_charges_e": {"C1": 0.25, "N5": -1.44, "C6": 0.24, "Si10": 2.88, "Cl11": -0.76, "Cl12": -0.75, "Cl13": -0.72}, "work_function_eV": {"clean": 4.38, "with_it": 3.75}, "d_band_centre_of_the_bonded_atoms_when_clean_eV": 0.95, "largest_move_of_a_slab_atom_Å": 0.14, "wavenumbers_cm-1": "23 28 49 62 68 97 128 163 185 201 204 217 259 291 315 325 429 443 560 591 663 863 977 1076 1083 1140 1202 1387 1413 1419 1433 1439 1451 2916 2921 2989 2997 3029 3031", "poses_and_their_eV_above_it_on_the_structures_mesh": [["N to 1 Ti", 0.0], ["Cl to 1 Ti (×2)", 0.06], ["N to 1 Ti", 0.08]], "structure_Å": "C1 0.00 0.00 2.91; H2 0.34 0.90 2.38; H3 0.10 0.17 4.00; H4 -1.05 -0.18 2.65; N5 0.86 -1.16 2.48; C6 2.26 -0.86 2.92; H7 2.30 -0.69 4.01; H8 2.59 0.05 2.40; H9 2.93 -1.68 2.65; Si10 0.28 -2.65 3.26; Cl11 -1.67 -3.09 2.77; Cl12 1.52 -4.20 2.85; Cl13 0.28 -2.37 5.29; Ti(s) 1.02 -1.23 0.07"}, "run_times": ["a search for a fragment's poses with the learned potential PET-MAD (85 atoms): 828 s on 16 vCPUs (Intel Xeon).", "relaxations with a learned potential, and not DFT (85 atoms): 62 s on one shared H100.", "rev-vdW-DF2 relaxation of a slab, 6 runs (72 to 85 atoms): 31 to 353 s each on 16 vCPUs (AMD EPYC, Intel Xeon).", "rev-vdW-DF2 single point on a slab, with a search for lower electronic states, 4 runs (72 to 85 atoms): 14 to 344 s each on 16 vCPUs (AMD EPYC).", "r²SCAN+rVV10 single point on a slab, with a search for lower electronic states, 2 runs (72 to 85 atoms): 104 to 105 s each on 16 vCPUs (AMD EPYC).", "optB88-vdW single point on a slab, with a search for lower electronic states, 2 runs (72 to 85 atoms): 31 to 51 s each on 16 vCPUs (AMD EPYC).", "RPBE single point on a slab, with a search for lower electronic states, 2 runs (72 to 85 atoms): 40 to 144 s each on 16 vCPUs (Intel Xeon).", "rev-vdW-DF2 force constants of an adsorbate by finite differences in the DFT code, 3 runs (85 atoms): 312 to 432 s each on 16 vCPUs (AMD EPYC, Intel Xeon)."]}